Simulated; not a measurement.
{"formula": "LiSrLaS3", "space_group": "Pnma", "property": "orbital make-up of the electronic states", "method": {"name": "r²SCAN, with Löwdin's projections of the states", "program": "our DFT code", "known_error": "In our tests on 61 crystals, our DFT code and VASP agreed within 0.05 eV on a centre and 1 point on a share nine times in ten, but another choice of orbitals often changes a share by 10 to 60% of itself, and typically moves a centre by 0.1 eV, or by 0.3 for an early metal's d and 0.7 for a metal's p."}, "notes": ["Our DFT code projects the states on free atoms' orbitals, made orthogonal by Löwdin's method, and our own script averages over energy, so counts and shares are approximate.", "A shell's centre is the mean energy of the middle 80% of its filled states, over all its element's atoms, and its marks are the means around their 10% and 90% points. Its count includes its share of the bonds, so a formally empty shell has one too.", "Energies are from the valence-band top, and states are counted down to −12 eV, or −17 for La 5d and S 3p. A shell may have gaps between its marks, so its centre is a mean and needn't be a level. Weight in a distant band can pull a mark far out, and the centre too.", "The shares of the highest filled and the lowest empty state are means over any states that are degenerate with them. Those within 0.3 eV can differ, since a flatter band nearby can outweigh that state.", "The rest of the states lies in shells that aren't named, such as most elements' outer s, or in no orbital, as between the atoms. Most metals' empty p shells aren't projected on, so their neighbours' counts and shares take in part of that weight.", "The empty d shell of Sr is projected on for the shares, and not for the counts.", "The d shells of Sr and La are wide enough to take in part of the neighbours' states, so their weight in the filled states can be too high.", "The f shell of La is empty in the free atom, so its count is mixed in from other states, and its weight in the filled states depends much on the projection.", "r²SCAN puts the empty f levels of La too low, so their share of the lowest empty states can be too high.", "The remaining notes are on the crystal's structure and ground state.", "The gap in r²SCAN is typically 20 to 30% too narrow, by our tests."], "values": {"filled_shells": {"La 5d": {"electrons_per_atom": 1.8, "centre_eV": null, "lower_mark_eV": null, "upper_mark_eV": -1.0}, "La 4f": {"electrons_per_atom": 0.2, "centre_eV": -1.13, "lower_mark_eV": -4.3, "upper_mark_eV": -0.4}, "S 3p": {"electrons_per_atom": 5.1, "centre_eV": -1.57, "lower_mark_eV": -2.7, "upper_mark_eV": -0.5}}, "shares_within_0.3_eV_of_the_valence_band_top_percent": {"S 3p": 90, "La 5d": 3, "La 4f": 3, "Sr 4d": 2, "the rest": 3}, "shares_within_0.3_eV_of_the_conduction_band_bottom_percent": {"La 5d": 51, "Sr 4d": 31, "S 3p": 6, "La 4f": 6, "the rest": 6}, "shares_of_the_highest_filled_state_percent": {"S 3p": 92, "La 4f": 3, "La 5d": 3, "Sr 4d": 1, "the rest": 2}, "shares_of_the_lowest_empty_state_percent": {"La 5d": 49, "Sr 4d": 37, "S 3p": 5, "La 4f": 3, "the rest": 6}}, "structure": {"cell": {"a": 11.302, "b": 4.205, "c": 11.574}, "sites": [["Li", "4c", 0.249, 0.25, 0.2106], ["Sr", "4c", 0.3226, 0.25, 0.4927], ["La", "4c", 0.4908, 0.25, 0.8199], ["S", "4c", 0.0508, 0.25, 0.1432], ["S", "4c", 0.2262, 0.25, 0.8029], ["S", "4c", 0.384, 0.25, 0.0564]], "relaxed_in": "r²SCAN", "starting_structure": "a calculated one from the Open Quantum Materials Database"}, "ground_state": {"method": "r²SCAN", "program": "our DFT code", "energy_above_hull_meV_per_atom": 0, "magnetic_order": "none"}, "notes_on_the_results": {"notes": ["Part of La 5d lies far down, among the s bands, which pull its lower mark down to −11.2 eV, and can pull its centre too, which comes out at −3.06 eV, so neither is given as a value."]}, "run_times": {"this_property": ["Our DFT code, r²SCAN single point with density of states, 2 runs (24 atoms, 54 k-points, 325-point k-mesh for the density of states): 70 to 79 s each on 16 vCPUs (Intel Xeon).", "Of these, the runs added for the analysis of the shells (methods run: r²SCAN) used 19 vCPU-minutes.", "Of these, the runs added for the analysis of the band edges (methods run: r²SCAN) used 21 vCPU-minutes.", "A calculation may also rest on runs that weren't added for it."]}}